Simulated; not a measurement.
{"material": "amorphous SiO₂/largely crystalline HfO₂ with an oxide layer of 75% Ga and 25% Mo", "family": "dipole layers between amorphous silica and largely crystalline hafnia", "design": {"dopant": "Mo", "codopant": "Ga", "share": 75}, "added_cations_1e14_per_cm2": {"Ga": 5.44, "Mo": 1.81}, "method": "Learned potentials made this structure. NEP89 quenched the two films, and PET-MAD relaxed them, and then, with every mass set to 25 u, melted the middle of the stack at 5000 K, held it at 3200 K for 4.5 ps, cooled it to 1400 K in 9 ps and then to 100 K, and relaxed it. r²SCAN at 500 eV (PAW, Γ point, dipole correction) then relaxed it for up to 12 steps, towards 0.12 eV/Å. Atoms tagged 0 stayed where the potentials put them, and those tagged 2 moved as one body. The undoped stacks' and crystalline oxides' values were calculated beforehand in the DFT code, with the same PAW files. A threshold shift is the vacuum step of a blank, which is the same stack with a layer of HfO₂, less this stack's.", "check_against_measurements": "This method missed its check: for six elements, differences between mean shifts were 0.32 V off, where 0.25 was allowed and predicting no change gives 0.44. That supports a large change's direction, and not its size. The other quantities are unchecked. No measured shift was compared for Ga. No measured shift was compared for Mo.", "limits": "There is no silicon channel, gate metal or fixed charge, and the layer was put at the interface by hand. The potentials have no explicit long-range electrostatics. PET-MAD's energies favour large dipoles more than r²SCAN's do, so it probably exaggerates differences between layers. The slab's free faces can set its gap. The melt's height is fixed by an assumed volume for each oxide, which the added thickness mostly repeats.", "note": "This is one small glass. Its step scatters from glass to glass by 0.6 to 1.2 V, depending on the layer, so only the mean of many is a prediction. A state's shares are as the DFT code divides it among the atoms, and another division would give other shares.", "zero_of_the_shifts": "The blank only adds HfO₂ to HfO₂, which should shift nothing, yet its vacuum step lies 0.26 ± 0.05 V from that of the stack with no layer, for an unknown cause. So the zero of these shifts is unsure by about that much, and those from the blank were mostly more negative than the measured ones.", "threshold_shift_of_all_cells_V": {"mean": 0.204, "standard_error": 0.068, "cells": 126, "mean_from_the_stack_with_no_layer": 0.467}, "r2SCAN": {"vacuum_step_hafnia_less_silica_eV": -1.763, "slab_gap_eV": 2.453, "highest_filled_state_shares": {"Si": 0.03, "O": 0.95, "Hf": 0.01, "Ga": 0.01, "Mo": 0.0}, "lowest_empty_state_shares": {"Si": 0.0, "O": 0.38, "Hf": 0.04, "Ga": 0.0, "Mo": 0.58}, "threshold_shift_V": -0.379, "largest_force_left_eV_per_angstrom": 0.107, "dopants": {"Ga": {"effective_coordination_number": 3.65, "oxygen_bond_angstrom": 1.838, "share_of_its_oxygens_on_Si": 0.47, "share_of_its_oxygens_on_Hf": 0.37}, "Mo": {"effective_coordination_number": 4.0, "oxygen_bond_angstrom": 1.801, "share_of_its_oxygens_on_Si": 0.0, "share_of_its_oxygens_on_Hf": 0.75}}, "Si_O_Si_bridges": 42, "oxygens_on_one_Si": 12, "O_O_bonds": 0}, "structure_from_the_learned_potentials": {"cell_angstrom": [10.5, 10.5, 29.0], "elements": "Si Si O O O Si O Si Si O O Si O O Si O O O O O O Si O O Si Si Si Si O O O Si O O O O Si O Si O O O O O Si O O O Si O O Si O Si O O Si O O O Si O Si O O O O O Si O Si O Hf O Hf O O O O O O O O O Hf Hf Hf Hf O O O O O O O Hf Hf Hf O O O O O Hf Hf O O O O Hf O Hf O O O Hf O Hf Hf O Hf O O Hf O O O O Hf Hf Hf O Hf O O O O O Hf O Hf O O O O Ga O O Ga O O O O O Ga O Mo O O Ga O Ga Mo O O Ga O", "tags": "11010011101110000100101101000010011000100000001101111100010111110011101111111111112121212122211211222122222122221212212212121221212111212111122211111111111111111111111", "positions_angstrom": [[0.128, 8.041, 12.106], [5.867, 7.59, 9.421], [6.332, 1.3, 5.088], [3.699, 5.86, 12.427], [5.314, 8.679, 8.296], [4.929, 1.329, 5.942], [5.858, 9.975, 12.014], [7.126, 3.272, 10.125], [4.682, 6.292, 13.647], [9.841, 3.925, 6.816], [4.814, 1.775, 12.185], [3.877, 1.284, 13.507], [0.109, 1.491, 10.924], [1.359, 10.039, 5.335], [8.41, 9.022, 7.283], [3.289, 8.158, 5.515], [5.456, 6.79, 6.312], [9.462, 7.736, 10.964], [3.045, 9.826, 7.528], [9.927, 9.384, 6.854], [4.688, 6.59, 9.885], [8.284, 3.799, 7.277], [2.511, 2.739, 10.614], [5.774, 0.016, 20.027], [10.483, 0.13, 5.98], [10.099, 0.246, 11.785], [7.74, 1.018, 5.863], [6.879, 6.454, 7.006], [4.402, 2.863, 6.022], [0.426, 1.409, 6.85], [0.015, 1.446, 15.553], [3.821, 6.833, 6.294], [3.861, 0.31, 5.252], [8.646, 10.132, 11.282], [5.527, 3.387, 9.884], [8.003, 7.577, 6.678], [0.567, 2.962, 7.242], [3.082, 6.84, 7.773], [0.91, 2.823, 10.421], [7.867, 2.301, 6.849], [8.279, 9.181, 8.875], [9.19, 0.723, 5.109], [6.716, 6.516, 8.626], [3.444, 5.372, 5.668], [4.472, 10.071, 8.301], [1.948, 3.514, 6.667], [6.082, 8.681, 16.445], [4.244, 0.337, 9.728], [2.856, 9.693, 5.898], [10.111, 8.149, 13.619], [7.872, 4.064, 11.332], [3.55, 5.851, 8.959], [6.819, 8.113, 10.625], [9.293, 4.34, 12.071], [8.104, 3.951, 8.869], [0.556, 2.949, 8.86], [3.469, 4.04, 6.618], [3.855, 6.013, 15.008], [7.447, 10.14, 6.645], [7.09, 1.69, 10.759], [6.401, 1.019, 12.079], [3.767, 10.161, 13.423], [2.843, 6.817, 11.438], [0.135, 4.073, 11.194], [3.98, 4.497, 8.123], [5.157, 0.792, 7.476], [2.42, 5.922, 10.112], [2.317, 1.679, 13.69], [4.577, 9.077, 12.524], [7.414, 4.981, 6.581], [8.322, 8.774, 10.443], [0.671, 9.532, 11.677], [7.789, 6.614, 19.753], [3.597, 8.32, 11.435], [7.508, 1.185, 19.807], [7.548, 8.158, 14.134], [7.543, 10.269, 18.26], [9.134, 5.794, 12.775], [7.208, 1.325, 13.442], [7.782, 6.233, 15.785], [5.858, 2.564, 20.309], [9.23, 2.713, 20.17], [2.37, 9.543, 23.903], [2.423, 1.082, 16.577], [2.368, 2.859, 22.377], [5.857, 9.067, 18.563], [5.867, 8.108, 22.383], [9.372, 9.356, 18.548], [4.118, 6.704, 21.897], [9.341, 0.176, 20.066], [9.369, 9.539, 23.908], [7.618, 9.226, 22.09], [2.367, 1.483, 23.85], [0.801, 6.476, 15.901], [2.074, 3.81, 15.942], [4.12, 0.194, 23.475], [2.059, 9.852, 17.696], [9.018, 3.793, 18.366], [2.368, 6.733, 23.853], [0.618, 9.226, 22.087], [0.621, 6.705, 21.896], [9.263, 8.794, 16.288], [0.618, 3.976, 22.085], [5.868, 2.86, 22.378], [7.619, 0.192, 23.476], [2.366, 4.291, 23.904], [7.617, 6.706, 21.897], [4.908, 4.162, 16.873], [4.117, 1.455, 21.894], [7.619, 5.443, 23.476], [0.621, 1.454, 21.892], [9.368, 2.859, 22.377], [9.406, 7.942, 20.214], [5.87, 4.288, 23.906], [4.04, 9.884, 18.223], [4.118, 5.443, 23.478], [7.62, 1.455, 21.893], [5.754, 3.692, 18.578], [0.619, 5.442, 23.475], [9.369, 6.73, 23.85], [0.593, 1.504, 19.734], [4.119, 3.977, 22.089], [2.332, 5.578, 19.233], [9.368, 8.109, 22.381], [4.336, 7.265, 18.26], [4.122, 9.229, 22.086], [9.368, 1.479, 23.846], [2.513, 7.809, 20.325], [2.37, 8.109, 22.38], [3.933, 1.038, 19.832], [0.619, 0.194, 23.473], [5.987, 7.739, 20.173], [3.776, 2.644, 16.34], [0.239, 0.269, 17.998], [5.868, 9.537, 23.912], [0.744, 8.231, 18.293], [9.369, 4.289, 23.904], [2.394, 2.472, 20.3], [8.866, 1.918, 14.414], [7.324, 5.012, 18.699], [0.697, 6.832, 19.721], [5.87, 1.477, 23.845], [7.619, 3.977, 22.087], [5.866, 6.728, 23.852], [0.47, 2.999, 18.315], [0.512, 2.927, 16.487], [7.411, 2.502, 18.224], [2.124, 0.084, 19.642], [4.197, 2.124, 10.268], [1.38, 7.036, 12.09], [6.094, 5.527, 13.577], [9.388, 3.364, 13.368], [1.56, 9.366, 15.626], [9.705, 5.557, 19.277], [0.294, 8.088, 15.266], [4.948, 5.12, 19.871], [7.62, 7.992, 15.892], [4.389, 2.091, 18.196], [4.678, 1.86, 14.79], [2.237, 5.581, 15.504], [5.006, 7.886, 13.523], [1.48, 0.574, 14.897], [3.821, 6.483, 19.714], [9.929, 0.622, 13.346], [9.226, 3.489, 16.347], [7.711, 6.254, 13.726], [7.767, 7.787, 18.169]]}, "structure_after_r2SCAN": {"cell_angstrom": [10.5, 10.5, 29.0], "elements": "Si Si O O O Si O Si Si O O Si O O Si O O O O O O Si O O Si Si Si Si O O O Si O O O O Si O Si O O O O O Si O O O Si O O Si O Si O O Si O O O Si O Si O O O O O Si O Si O Hf O Hf O O O O O O O O O Hf Hf Hf Hf O O O O O O O Hf Hf Hf O O O O O Hf Hf O O O O Hf O Hf O O O Hf O Hf Hf O Hf O O Hf O O O O Hf Hf Hf O Hf O O O O O Hf O Hf O O O O Ga O O Ga O O O O O Ga O Mo O O Ga O Ga Mo O O Ga O", "tags": "11010011101110000100101101000010011000100000001101111100010111110011101111111111112121212122211211222122222122221212212212121221212111212111122211111111111111111111111", "positions_angstrom": [[0.101, 8.058, 12.064], [5.86, 7.586, 9.417], [6.332, 1.3, 5.088], [3.639, 5.854, 12.435], [5.314, 8.679, 8.296], [4.929, 1.329, 5.942], [5.839, 9.978, 12.004], [7.112, 3.266, 10.105], [4.627, 6.304, 13.642], [9.841, 3.925, 6.816], [4.789, 1.77, 12.162], [3.841, 1.258, 13.464], [0.069, 1.517, 10.939], [1.359, 10.039, 5.335], [8.41, 9.022, 7.283], [3.289, 8.158, 5.515], [5.456, 6.79, 6.312], [9.456, 7.735, 10.918], [3.045, 9.826, 7.528], [9.927, 9.384, 6.854], [4.69, 6.575, 9.881], [8.284, 3.799, 7.277], [2.495, 2.732, 10.621], [5.68, -0.026, 19.95], [10.483, 0.13, 5.98], [10.078, 0.256, 11.785], [7.74, 1.018, 5.863], [6.879, 6.454, 7.006], [4.402, 2.863, 6.022], [0.426, 1.409, 6.85], [-0.026, 1.497, 15.518], [3.821, 6.833, 6.294], [3.861, 0.31, 5.252], [8.63, 10.13, 11.284], [5.513, 3.384, 9.88], [8.003, 7.577, 6.678], [0.567, 2.962, 7.242], [3.082, 6.84, 7.773], [0.894, 2.832, 10.422], [7.867, 2.301, 6.849], [8.279, 9.181, 8.875], [9.19, 0.723, 5.109], [6.716, 6.516, 8.626], [3.444, 5.372, 5.668], [4.472, 10.071, 8.301], [1.948, 3.514, 6.667], [6.009, 8.69, 16.375], [4.234, 0.337, 9.726], [2.856, 9.693, 5.898], [10.035, 8.167, 13.556], [7.847, 4.05, 11.325], [3.548, 5.85, 8.957], [6.806, 8.113, 10.624], [9.274, 4.338, 12.045], [8.104, 3.951, 8.869], [0.556, 2.949, 8.86], [3.469, 4.04, 6.618], [3.792, 6.102, 15.014], [7.447, 10.14, 6.645], [7.076, 1.678, 10.723], [6.374, 1.025, 12.047], [3.702, 10.142, 13.358], [2.808, 6.812, 11.427], [0.121, 4.092, 11.176], [3.98, 4.497, 8.123], [5.157, 0.792, 7.476], [2.411, 5.912, 10.102], [2.294, 1.695, 13.654], [4.549, 9.073, 12.479], [7.414, 4.981, 6.581], [8.304, 8.775, 10.437], [0.652, 9.55, 11.653], [7.688, 6.597, 19.676], [3.572, 8.308, 11.396], [7.404, 1.152, 19.726], [7.488, 8.08, 14.096], [7.451, 10.242, 18.192], [9.088, 5.785, 12.756], [7.192, 1.354, 13.398], [7.687, 6.175, 15.753], [5.751, 2.518, 20.226], [9.131, 2.688, 20.101], [2.265, 9.486, 23.826], [2.355, 1.054, 16.502], [2.263, 2.802, 22.3], [5.748, 9.036, 18.479], [5.762, 8.051, 22.306], [9.283, 9.344, 18.474], [4.013, 6.648, 21.82], [9.246, 0.15, 19.994], [9.264, 9.483, 23.831], [7.512, 9.17, 22.013], [2.262, 1.426, 23.773], [0.704, 6.455, 15.804], [2.016, 3.833, 15.903], [4.015, 0.137, 23.398], [1.965, 9.839, 17.601], [8.919, 3.782, 18.311], [2.263, 6.677, 23.776], [0.513, 9.17, 22.01], [0.516, 6.649, 21.819], [9.176, 8.764, 16.231], [0.513, 3.92, 22.008], [5.763, 2.803, 22.3], [7.514, 0.136, 23.399], [2.261, 4.235, 23.827], [7.511, 6.65, 21.82], [4.868, 4.112, 16.75], [4.012, 1.399, 21.816], [7.514, 5.386, 23.399], [0.516, 1.398, 21.815], [9.263, 2.802, 22.3], [9.309, 7.919, 20.138], [5.764, 4.231, 23.829], [3.943, 9.873, 18.155], [4.013, 5.386, 23.401], [7.514, 1.398, 21.816], [5.656, 3.658, 18.482], [0.514, 5.386, 23.398], [9.264, 6.673, 23.773], [0.5, 1.482, 19.652], [4.013, 3.92, 22.012], [2.216, 5.579, 19.104], [9.263, 8.052, 22.304], [4.233, 7.248, 18.175], [4.016, 9.173, 22.009], [9.263, 1.422, 23.769], [2.406, 7.782, 20.243], [2.264, 8.053, 22.303], [3.844, 1.01, 19.743], [0.514, 0.137, 23.396], [5.885, 7.699, 20.096], [3.695, 2.613, 16.249], [0.144, 0.255, 17.925], [5.763, 9.48, 23.834], [0.648, 8.208, 18.204], [9.264, 4.233, 23.827], [2.292, 2.443, 20.224], [8.819, 1.948, 14.401], [7.218, 4.974, 18.683], [0.596, 6.814, 19.628], [5.764, 1.42, 23.768], [7.514, 3.92, 22.01], [5.76, 6.672, 23.775], [0.372, 2.994, 18.252], [0.437, 2.989, 16.427], [7.325, 2.473, 18.146], [2.026, 0.071, 19.548], [4.179, 2.123, 10.254], [1.348, 7.051, 12.073], [6.012, 5.486, 13.581], [9.385, 3.363, 13.341], [1.45, 9.371, 15.544], [9.607, 5.546, 19.186], [0.194, 8.084, 15.206], [4.803, 5.068, 19.758], [7.532, 7.94, 15.857], [4.278, 2.088, 18.119], [4.654, 1.779, 14.76], [2.182, 5.605, 15.471], [4.982, 7.884, 13.478], [1.378, 0.584, 14.805], [3.707, 6.456, 19.623], [9.923, 0.624, 13.356], [9.133, 3.508, 16.281], [7.648, 6.171, 13.714], [7.664, 7.751, 18.086]]}, "run_times": ["melt and quench of 2 cells with the learned potential PET-MAD, 64 runs (167 atoms): 2,276 to 6,122 s each on 4 vCPUs (AMD EPYC, Intel Xeon).", "r²SCAN relaxation, 128 runs (167 atoms): 87 to 890 s each on 16 vCPUs (AMD EPYC, Intel Xeon).", "HSE06 single point, 4 runs (167 atoms): 673 to 1,024 s each on 16 vCPUs (AMD EPYC, Intel Xeon)."]}